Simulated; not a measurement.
{"property": "binding energies and charge levels of a defect pair", "host": "β-Si₃N₄", "formula": "Si3N4", "space_group": "P6_3/m", "defect": "Mg on a site of Si next to Si on a site of N", "symbol": "Mg_Si–Si_N", "method": "The defects' values and the gaps are calculated by DFT, and not measured. The main ones are the hybrid HSE06's, with PBE0's and r²SCAN's beside them where those were obtained. The program is the DFT code (and for some runs version 0.2.0), a plane-wave PAW code, at 420 eV, with one mean-value k-point in each supercell. In every functional the cell is held at r²SCAN's lattice, and the host's sites and the distances between them are r²SCAN's. At each charge r²SCAN relaxed many starts in the small cell (sites, bonds made or broken, spins and random moves), and the best of those in the main cell. HSE06 then relaxed the best few at the charges that might be stable, with further starts where a carrier might settle on one atom. PBE0, whose gap is wider, relaxed HSE06's lowest states again. Charged cells have Kumagai and Oba's correction (Phys. Rev. B 89, 195205), by our own code, with the static permittivity. Band edges are the perfect crystal's in the same functional, a hybrid's from a coarse mesh plus r²SCAN's change to a fine one, and they aren't shifted to the measured gap. As a check of the size, r²SCAN's lowest structures were relaxed again in the large cell. There is no spin–orbit coupling, dispersion term or vibrational energy. Each run's spin is collinear and fixed. Open shells with no net spin were tried only on dangling bonds in a covalent crystal, or where some moments had turned over by themselves. Holes on separate anions were mostly tried only with parallel spins, so their net spin is undecided.", "known_error": "Against 60 measured levels of pairs, most of them in Si and none a deep one in an oxide, this method's HSE06 missed by 0.09 eV on average and by at most 0.42, so close levels or spins may be in the wrong order, and 14 of the 60 came out metastable or at or beyond a band's edge. Against 18 measured binding energies HSE06 missed by 0.21 eV on average and by at most 0.74, nearly always binding too strongly. Other functionals' values weren't checked against measurements. Levels in wide-gap oxides and nitrides are probably less sure, since they move with the share of exact exchange. The large cell moved about 95% of r²SCAN's levels and bindings by 0.09 eV or less, though it tends to move a layered host's further. Searching 61 defects again, with three times the random moves, found a lower state in HSE06 for 5 of them, by 0.2 to 0.5 eV, and at 7 of 183 stable charges.", "definitions": "The two parts are nearest neighbours of their kinds of site, and an interstitial lies beside its partner or on an atom beside it. A binding energy is the separate parts' energy less the pair's, so it's positive where they attract. At a fixed charge the parts share it in the cheapest way that their counted states allow, which may leave a hole (h⁺) or an electron (e⁻) to the crystal. At a given Fermi level each has its own stable charge, and electrons come and go at that level. A neutral defect is the lowest of its neutral state and its charged ones with their carriers given to the crystal, at the band's edge or self-trapped. Each charge has the lowest sites, shape and spin that were found for it, so a level may join states on unlike sites. Levels are thermodynamic. Stable charges, structures and unlabelled values are HSE06's. A level at or just beyond an edge is of a localised state, and may lie inside the real gap, above all where HSE06's is too narrow. Another functional's values are for the same charges, from its own valence band, and may lie outside its own gap. They're left out where no such state was obtained in it, or its lowest isn't counted. A state isn't counted if a carrier has over 30% of its weight spread on the far half of the atoms, so shallow, hydrogen-like levels are missing, and such a donor or acceptor shows as charged across the gap. Nor is one in which the host breaks down at an extreme charge, by joining its anions with more holes than the parts bring or by further atoms leaving their sites, though most that have a milder charge's shape do count, as do most pairs with v_O at +2. Such states weren't searched in full. A state's energy is its cell's less the perfect cell's, with its electrons exchanged at the valence band's top and no reservoir for its atoms. Its nearest atoms are in Å from its middle. An atom's moment is the spin in its share of the cell, which can be a neighbour's dangling bond's. A small v is a vacancy.", "notes_with_values_in_HSE06_unless_they_name_another_method": ["Some of these results are doubtful; see the notes after them."], "band_gap_eV": {"HSE06": 5.78, "PBE0": 6.54, "r2SCAN": 4.99}, "binding_energies": {"at_fixed_charge": [{"reaction": "Mg_Si(0) + Si_N(+2) + h⁺ → Mg_Si–Si_N(+3)", "binding_eV": {"HSE06": 9.04}}, {"reaction": "Mg_Si(0) + Si_N(+1) → Mg_Si–Si_N(+1)", "binding_eV": {"HSE06": 5.3, "PBE0": 5.3, "r2SCAN": 4.83, "r2SCAN_in_the_large_cell": 4.83}}, {"reaction": "Mg_Si(-1) + Si_N(+1) → Mg_Si–Si_N(0)", "binding_eV": {"HSE06": 2.81, "PBE0": 2.8, "r2SCAN": 2.7, "r2SCAN_in_the_large_cell": 2.69}}, {"reaction": "Mg_Si(-2) + Si_N(+1) → Mg_Si–Si_N(-1)", "binding_eV": {"HSE06": 0.59, "PBE0": 0.59, "r2SCAN": 0.58, "r2SCAN_in_the_large_cell": 0.52}}, {"reaction": "Mg_Si(-2) + Si_N(0) → Mg_Si–Si_N(-2)", "binding_eV": {"HSE06": 0.31, "PBE0": 0.3, "r2SCAN": 0.34, "r2SCAN_in_the_large_cell": 0.3}}, {"reaction": "Mg_Si(-2) + Si_N(-1) → Mg_Si–Si_N(-3)", "binding_eV": {"HSE06": -1.15, "PBE0": -1.15, "r2SCAN": -1.19, "r2SCAN_in_the_large_cell": -1.23}}], "by_fermi_level_in_HSE06": [{"fermi_level": "the valence band's top", "reaction": "Mg_Si(0) + Si_N(+2) → Mg_Si–Si_N(+3) + e⁻", "binding_eV": {"HSE06": 9.04}}, {"fermi_level": "mid-gap", "reaction": "Mg_Si(-2) + Si_N(+1) → Mg_Si–Si_N(+1) + 2 e⁻", "binding_eV": {"HSE06": 1.47}}, {"fermi_level": "the conduction band's bottom", "reaction": "Mg_Si(-2) + Si_N(-1) → Mg_Si–Si_N(-3)", "binding_eV": {"HSE06": -1.15}}], "between_neutral_defects_in_HSE06": {"binding_eV": {"HSE06": 5.94}, "with_their_carriers_in_the_crystal": []}}, "stable_charges_in_HSE06": [3, 1, 0, -1, -2, -3], "charge_transition_levels": [{"transition": "(+3/+1)", "above_valence_band_eV": {"HSE06": 1.98, "PBE0": 2.37, "r2SCAN": 1.37, "r2SCAN_in_the_large_cell": 1.43}, "below_conduction_band_in_HSE06_eV": 3.79}, {"transition": "(+1/0)", "above_valence_band_eV": {"HSE06": 3.03, "PBE0": 3.41, "r2SCAN": 2.4, "r2SCAN_in_the_large_cell": 2.38}, "below_conduction_band_in_HSE06_eV": 2.74}, {"transition": "(0/-1)", "above_valence_band_eV": {"HSE06": 3.62, "PBE0": 4.0, "r2SCAN": 3.03, "r2SCAN_in_the_large_cell": 3.1}, "below_conduction_band_in_HSE06_eV": 2.15}, {"transition": "(-1/-2)", "above_valence_band_eV": {"HSE06": 3.96, "PBE0": 4.34, "r2SCAN": 3.2, "r2SCAN_in_the_large_cell": 3.21}, "below_conduction_band_in_HSE06_eV": 1.82}, {"transition": "(-2/-3)", "above_valence_band_eV": {"HSE06": 4.25, "PBE0": 4.63, "r2SCAN": 3.71, "r2SCAN_in_the_large_cell": 3.69}, "below_conduction_band_in_HSE06_eV": 1.53}], "levels_of_metastable_charges_between": [{"transition": "(+3/+2)", "above_valence_band_eV": {"HSE06": 2.37, "r2SCAN": 1.73}, "below_conduction_band_in_HSE06_eV": 3.4}, {"transition": "(+2/+1)", "above_valence_band_eV": {"HSE06": 1.6, "r2SCAN": 1.0}, "below_conduction_band_in_HSE06_eV": 4.18}], "parts_alone": {"Mg_Si": {"stable_charges_in_HSE06": [0, -1, -2], "charge_transition_levels": [{"transition": "(0/-1)", "above_valence_band_eV": {"HSE06": 0.54, "PBE0": 0.91, "r2SCAN": 0.28, "r2SCAN_in_the_large_cell": 0.25}, "below_conduction_band_in_HSE06_eV": 5.24}, {"transition": "(-1/-2)", "above_valence_band_eV": {"HSE06": 1.41, "PBE0": 1.79, "r2SCAN": 0.91, "r2SCAN_in_the_large_cell": 0.92}, "below_conduction_band_in_HSE06_eV": 4.37}]}, "Si_N": {"stable_charges_in_HSE06": [2, 1, -1], "charge_transition_levels": [{"transition": "(+2/+1)", "above_valence_band_eV": {"HSE06": 0.22, "PBE0": 0.59, "r2SCAN": -0.24, "r2SCAN_in_the_large_cell": -0.23}, "below_conduction_band_in_HSE06_eV": 5.55}, {"transition": "(+1/-1)", "above_valence_band_eV": {"HSE06": 3.23, "PBE0": 3.62, "r2SCAN": 2.57, "r2SCAN_in_the_large_cell": 2.58}, "below_conduction_band_in_HSE06_eV": 2.54}], "levels_of_metastable_charges_between": [{"transition": "(+1/0)", "above_valence_band_eV": {"HSE06": 3.68, "PBE0": 4.06, "r2SCAN": 2.96, "r2SCAN_in_the_large_cell": 2.99}, "below_conduction_band_in_HSE06_eV": 2.1}, {"transition": "(0/-1)", "above_valence_band_eV": {"HSE06": 2.79, "PBE0": 3.18, "r2SCAN": 2.18, "r2SCAN_in_the_large_cell": 2.16}, "below_conduction_band_in_HSE06_eV": 2.99}]}}, "states": [{"method": "HSE06", "charge": 3, "stable_for_fermi_levels_eV": [0.0, 1.98], "net_spin_μB": 0, "structure": "One Mg lies between the sites, with 6 N at 2.24 to 2.79 Å and 2 Si at 2.89 Å. A 3-fold site of N is empty, 2.23 Å from the Mg. Of the host's other atoms, these have drawn together: Si–Si from 3.00 to 2.50 Å and N–Si from 3.11 to 1.89 Å.", "energy_eV": {"HSE06": -1539.729}, "of_which_Kumagai_Oba_correction_eV": 2.057, "nearest_atoms": ["Mg 1.10 -0.18 0.00", "Si -1.17 1.16 -1.37", "Si -1.17 1.16 1.38", "N 2.29 -2.08 0.01", "Si -0.90 -2.46 0.01"], "next_state_found": {"method": "HSE06", "higher_by_eV": {"HSE06": 2.76}, "net_spin_μB": 0, "structure": "One Si lies between the sites, with 4 N at 1.68 to 1.81 Å, 1 Mg at 2.45 Å and 1 Si at 2.48 Å. One Mg lies between the sites, with 5 N at 2.00 to 2.34 Å and 4 Si at 2.33 to 2.46 Å. A 3-fold site of N is empty, 2.81 Å from the Si and 1.64 Å from the Mg. A 4-fold site of Si is empty, 1.08 Å from the Si and 1.67 Å from the Mg. The two empty sites are 1.73 Å apart. Those two atoms are 2.45 Å apart."}}, {"method": "HSE06", "charge": 2, "stable_for_fermi_levels_eV": null, "net_spin_μB": 1, "structure": "One Mg lies between the sites, with 6 N at 2.34 to 2.86 Å and 6 Si at 2.70 to 3.01 Å. A 3-fold site of N is empty, 1.86 Å from the Mg. Of the host's other atoms, these have drawn together: Si–Si from 3.00 to 2.49 Å and N–Si from 3.11 to 1.88 Å. Its largest moments, in μB, are 0.31 on Si and 0.29 on Si.", "energy_eV": {"HSE06": -1537.357}, "of_which_Kumagai_Oba_correction_eV": 0.954}, {"method": "HSE06", "charge": 1, "stable_for_fermi_levels_eV": [1.98, 3.03], "net_spin_μB": 0, "structure": "One Mg lies 0.64 Å from a 4-fold site of Si, with 4 N at 2.05 to 2.51 Å and 2 Si at 2.51 Å. One Si lies between the sites, with 3 N at 1.88 to 2.01 Å. A 3-fold site of N is empty, 1.16 Å from the Mg and 3.60 Å from the Si. Those two atoms are 2.51 Å apart.", "energy_eV": {"HSE06": -1535.762}, "of_which_Kumagai_Oba_correction_eV": 0.269, "nearest_atoms": ["Mg 0.51 -0.05 0.00", "Si -1.78 0.97 0.00", "Si 1.16 -2.67 0.00", "Si 3.00 -0.36 0.00", "N -1.52 -0.89 0.00", "N -0.37 1.14 -1.42", "N -0.37 1.14 1.42"], "next_state_found": {"method": "HSE06", "higher_by_eV": {"HSE06": 1.79}, "net_spin_μB": 2, "structure": "One Mg lies between the sites, with 6 N at 2.37 to 3.03 Å and 6 Si at 2.72 to 3.06 Å. A 3-fold site of N is empty, 1.94 Å from the Mg. Of the host's other atoms, these have drawn together: Si–Si from 3.00 to 2.48 Å and N–Si from 3.11 to 1.88 Å. Its largest moments, in μB, are 0.53 on Mg, 0.36 on Si and 0.36 on Si."}}, {"method": "HSE06", "charge": 0, "stable_for_fermi_levels_eV": [3.03, 3.62], "net_spin_μB": 1, "structure": "One Mg lies 0.71 Å from a 4-fold site of Si, with 3 N at 2.12 to 2.19 Å and 3 Si at 2.45 to 2.54 Å. One Si lies between the sites, with 3 N at 1.87 to 1.99 Å. A 3-fold site of N is empty, 1.03 Å from the Mg and 3.55 Å from the Si. Those two atoms are 2.54 Å apart. Its largest moments, in μB, are 0.27 on Si, 0.26 on Si and 0.14 on Mg.", "energy_eV": {"HSE06": -1532.73}, "of_which_Kumagai_Oba_correction_eV": 0, "nearest_atoms": ["Mg 0.50 -0.16 0.00", "Si -1.76 1.01 0.00", "Si 1.06 -2.62 0.00", "Si 2.95 -0.16 0.00", "N -1.57 -0.85 0.00", "N -0.35 1.18 -1.40", "N -0.35 1.18 1.40"], "next_state_found": {"method": "HSE06", "higher_by_eV": {"HSE06": 0.1}, "net_spin_μB": 1, "structure": "One Mg lies between the sites, with 4 N at 1.95 to 2.24 Å. One Si lies 0.68 Å from a 3-fold site of N, with 2 N at 2.05 to 2.39 Å and 2 Si at 2.23 to 2.24 Å. A 4-fold site of Si is empty, 1.48 Å from the Mg and 1.42 Å from the Si. Those two atoms are 2.85 Å apart. Its largest moments, in μB, are 0.50 on Si and 0.11 on N."}}, {"method": "HSE06", "charge": -1, "stable_for_fermi_levels_eV": [3.62, 3.96], "net_spin_μB": 0, "structure": "One Mg lies between the sites, with 4 N at 1.92 to 2.51 Å and 1 Si at 2.50 Å. One Si lies 0.60 Å from a 3-fold site of N, with 2 N at 2.09 to 2.71 Å, 2 Si at 2.18 to 2.20 Å and 1 Mg at 2.50 Å. A 4-fold site of Si is empty, 1.02 Å from the Mg and 1.51 Å from the Si. Those two atoms are 2.50 Å apart.", "energy_eV": {"HSE06": -1529.106}, "of_which_Kumagai_Oba_correction_eV": 0.146, "nearest_atoms": ["Mg 1.07 0.45 -0.16", "Si -1.20 -0.48 0.33", "N 0.04 2.07 -0.19", "N 1.11 -0.51 -1.83", "N 1.22 -0.47 1.55", "N -1.47 -0.63 2.40", "Si -3.08 0.51 -0.14", "Si -1.65 -2.58 -0.14"], "next_state_found": {"method": "HSE06", "higher_by_eV": {"HSE06": 0.04}, "net_spin_μB": 0, "structure": "One Si lies between the sites, with 1 N at 2.09 Å, 2 Si at 2.26 to 2.40 Å and 1 Mg at 2.62 Å. One Mg lies 0.91 Å from a 4-fold site of Si, with 4 N at 1.87 to 2.13 Å. A 3-fold site of N is empty, 1.37 Å from the Si and 2.64 Å from the Mg. Those two atoms are 2.62 Å apart."}}, {"method": "HSE06", "charge": -2, "stable_for_fermi_levels_eV": [3.96, 4.25], "net_spin_μB": 1, "structure": "One Si lies between the sites, with 3 Si at 2.21 to 2.83 Å, 1 Mg at 2.47 Å and 4 N at 2.79 to 2.83 Å. One Mg lies 0.75 Å from a 4-fold site of Si, with 4 N at 1.89 to 2.29 Å and 1 Si at 2.47 Å. A 3-fold site of N is empty, 1.16 Å from the Si and 2.48 Å from the Mg. Those two atoms are 2.47 Å apart. Its largest moments, in μB, are 0.46 on Si and 0.11 on Mg.", "energy_eV": {"HSE06": -1525.148}, "of_which_Kumagai_Oba_correction_eV": 0.69, "nearest_atoms": ["Si 0.70 0.69 0.00", "Mg -0.25 -1.58 0.00", "Si -0.43 1.82 -1.52", "Si -0.43 1.82 1.53", "N -2.14 -1.65 -0.01", "N 0.65 -1.51 1.72", "N 0.65 -1.51 -1.72", "N -0.48 -3.86 0.00"], "next_state_found": {"method": "HSE06", "higher_by_eV": {"HSE06": 0.37}, "net_spin_μB": 1, "structure": "One Si lies between the sites, with 3 Si at 2.19 to 2.81 Å, 1 Mg at 2.46 Å and 3 N at 2.70 to 2.83 Å. One Mg lies on a 4-fold site of Si, with 3 N at 1.92 to 2.00 Å and 1 Si at 2.46 Å. A 3-fold site of N is empty, 1.46 Å from the Si and 1.69 Å from the Mg. Those two atoms are 2.46 Å apart. Its largest moments, in μB, are 0.49 on Si, 0.11 on Mg and 0.11 on N."}}, {"method": "HSE06", "charge": -3, "stable_for_fermi_levels_eV": [4.25, 5.78], "net_spin_μB": 0, "structure": "One Si lies between the sites, with 3 Si at 2.18 to 2.42 Å, 1 Mg at 2.40 Å and 2 N at 2.82 Å. One Mg lies 0.49 Å from a 4-fold site of Si, with 3 N at 1.90 to 1.96 Å and 1 Si at 2.40 Å. A 3-fold site of N is empty, 1.22 Å from the Si and 2.23 Å from the Mg. Those two atoms are 2.40 Å apart.", "energy_eV": {"HSE06": -1520.899}, "of_which_Kumagai_Oba_correction_eV": 1.609, "nearest_atoms": ["Si 0.74 0.71 0.00", "Mg -0.26 -1.46 0.00", "Si -0.43 1.72 -1.53", "Si -0.43 1.73 1.54", "N -2.14 -1.77 -0.01", "N 0.59 -1.72 1.74", "N 0.59 -1.72 -1.75", "Si 1.52 3.01 0.00"]}, {"method": "HSE06", "charge": -4, "stable_for_fermi_levels_eV": null, "net_spin_μB": 1, "structure": "One Mg lies on a 4-fold site of Si, with 3 N at 1.92 to 2.03 Å and 1 Si at 2.38 Å. One Si lies between the sites, with 3 Si at 2.23 to 2.34 Å, 1 Mg at 2.38 Å and 2 N at 2.79 to 2.83 Å. A 3-fold site of N is empty, 1.82 Å from the Mg and 1.63 Å from the Si. Those two atoms are 2.38 Å apart. Its largest moments, in μB, are 0.26 on Si and 0.24 on Si.", "energy_eV": {"HSE06": -1514.045}, "of_which_Kumagai_Oba_correction_eV": 2.918}], "search": {"charges_tried": [-5, -4, -3, -2, -1, 0, 1, 2, 3, 4, 5], "r2SCAN_relaxations_in_the_small_cell": 617, "r2SCAN_relaxations_in_the_main_cell": 74, "HSE06_relaxations": 33}, "host_crystal": {"lattice": "relaxed in r²SCAN", "primitive_cell_Å": ["0.0000 0.0000 -2.9056", "3.8027 -6.5865 0.0000", "-7.6055 0.0000 0.0000"], "atoms_Å": ["Si -4.0126 -3.9121 -2.1792", "Si 0.2099 -2.6744 -0.7264", "Si 1.3817 -5.4311 -0.7264", "Si -5.1844 -1.1554 -2.1792", "Si -2.2112 -1.5190 -2.1792", "Si -1.5916 -5.0676 -0.7264", "N -3.8027 -2.1955 -2.1792", "N 0.0000 -4.3910 -0.7264", "N -2.4278 -4.6168 -2.1792", "N -1.3750 -1.9697 -0.7264", "N -4.8211 -4.4109 -0.7264", "N 1.0184 -2.1756 -2.1792", "N 1.4094 -6.3806 -2.1792", "N -5.2121 -0.2059 -0.7264"], "static_permittivity_in_r2SCAN_xx_yy_zz": [7.7, 7.7, 7.7], "supercells": {"small": {"atoms": 84, "nearest_image_Å": 9.6}, "main": {"atoms": 168, "nearest_image_Å": 13.2, "matrix": [[0, 2, 1], [0, 1, -1], [-4, -1, 0]], "k_point": [0.105, -0.188, -0.292]}, "large": {"atoms": 336, "nearest_image_Å": 16.3}}}, "notes_on_the_results": {"notes_with_values_in_HSE06_unless_they_name_another_method": ["As the cell gives it, Si_N would also take the charge -3 within 0.3 eV of the conduction band. That isn't counted, as those electrons may be the host's own, and so may those of any level as near to that band.", "Si_N(-5) has a state in which atoms of the host have left their sites to take the further electrons, which isn't counted. It would lie under the more positive charges for a Fermi level above 5.75 eV.", "Si_N(+3) has a state in which atoms of the host have joined or left their sites to take the further holes, which isn't counted. It would lie under the less positive charges for a Fermi level below 0.23 eV."]}, "run_times": ["search of many r²SCAN relaxations, four at a time, in the small cell, 15 runs (84 atoms): 503 to 1,355 s each on 16 vCPUs (AMD EPYC, Intel Xeon).", "r²SCAN relaxation, in the main cell, 75 runs: 45 to 211 s each on 8 vCPUs (AMD EPYC, Intel Xeon).", "HSE06 band edges, in the primitive cell (14 atoms): 13 s on 32 vCPUs (AMD EPYC).", "r²SCAN band edges, in the primitive cell, 2 runs (14 atoms): 4 to 16 s each on 32 vCPUs (AMD EPYC).", "HSE06 relaxation, in the main cell, 34 runs: 5 to 20 s each on one H100.", "r²SCAN relaxation, in the large cell: 35 s on 32 vCPUs (AMD EPYC).", "r²SCAN relaxation, in the large cell, 6 runs: 6 to 8 s each on one H100.", "PBE0 relaxation, in the main cell, 7 runs: 5 to 7 s each on one H100.", "PBE0 band edges, in the primitive cell (14 atoms): 11 s on 32 vCPUs (AMD EPYC)."]}